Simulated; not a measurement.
{"formula": "AlH2Cl3", "space_group": "Cmcm", "property": "orbital make-up of the electronic states", "method": {"name": "r²SCAN+rVV10, with Löwdin's projections of the states", "program": "our DFT code", "known_error": "In our tests on 61 crystals, our DFT code and VASP agreed within 0.05 eV on a centre and 1 point on a share nine times in ten, but another choice of orbitals often changes a share by 10 to 60% of itself, and typically moves a centre by 0.1 eV, or by 0.3 for an early metal's d and 0.7 for a metal's p."}, "notes": ["Our DFT code projects the states on free atoms' orbitals, made orthogonal by Löwdin's method, and our own script averages over energy, so counts and shares are approximate.", "A shell's centre is the mean energy of the middle 80% of its filled states, over all its element's atoms, and its marks are the means around their 10% and 90% points. Its count includes its share of the bonds, so a formally empty shell has one too.", "Energies are from the valence-band top, and states are counted down to −12 eV, or −17 for Al 3p and Cl 3p. A shell may have gaps between its marks, so its centre is a mean and needn't be a level. Weight in a distant band can pull a mark far out, and the centre too.", "The shares of the highest filled and the lowest empty state are means over any states that are degenerate with them. Those within 0.3 eV can differ, since a flatter band nearby can outweigh that state.", "The remaining notes are on the crystal's structure and ground state.", "The gap of a halide in r²SCAN+rVV10 is typically 25 to 35% too narrow, by our tests."], "caution": "Some of these results are doubtful; see the notes after them.", "structure": {"cell": {"a": 6.743, "b": 10.934, "c": 6.403}, "sites": [["Al", "4c", 0, 0.0555, 0.25], ["H", "8g", 0.0554, 0.7641, 0.25], ["Cl", "4c", 0, 0.2476, 0.25], ["Cl", "8e", 0.2285, 0, 0]], "relaxed_in": "r²SCAN+rVV10", "starting_structure": "a calculated one from the Alexandria database"}, "values": {"filled_shells": {"Al 3p": {"electrons_per_atom": 1.5, "centre_eV": null, "lower_mark_eV": null, "upper_mark_eV": -1.9}, "H 1s": {"electrons_per_atom": 1.0, "centre_eV": -3.29, "lower_mark_eV": -3.8, "upper_mark_eV": -2.1}, "Cl 3p": {"electrons_per_atom": 5.4, "centre_eV": -1.83, "lower_mark_eV": -4.3, "upper_mark_eV": -0.3}}, "shares_within_0.3_eV_of_the_valence_band_top_percent": {"Cl 3p": 97, "H 1s": 1, "Al 3p": 1, "the rest": 1}, "shares_within_0.3_eV_of_the_conduction_band_bottom_percent": {"Cl 3p": 25, "Al 3p": 11, "the rest": 63}, "shares_of_the_highest_filled_state_percent": {"Cl 3p": 99}, "shares_of_the_lowest_empty_state_percent": {"Cl 3p": 25, "Al 3p": 9, "H 1s": 1, "the rest": 66}}, "ground_state": {"method": "r²SCAN+rVV10", "program": "our DFT code", "energy_above_hull_meV_per_atom": 54, "magnetic_order": "none"}, "notes_on_the_results": {"notes": ["Part of Al 3p lies far down, among the s bands, which pull its lower mark down to −14.9 eV, and can pull its centre too, which comes out at −7.79 eV, so neither is given as a value.", "The rest of the states lies in shells that aren't named, such as most elements' outer s, or in no orbital, as between the atoms. At the conduction-band bottom it is so large that the named shells are a poor description.", "The remaining notes are on the crystal's structure and ground state.", "The crystal's relaxation moved far from the starting structure."]}, "run_times": {"this_property": ["Our DFT code, r²SCAN+rVV10 single point with density of states (12 atoms, 100 k-points, 900-point k-mesh for the density of states): 19 s on 16 vCPUs (Intel Xeon)."]}}